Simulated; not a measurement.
{"formula": "Ba12P5N2", "space_group": "C2/m", "property": "band gap and magnetic moments under pressure", "method": {"name": "r²SCAN+rVV10, from cells of slightly less and more volume with the shape and atoms relaxed, at 0 K", "program": "dft", "known_error": "In our tests of r²SCAN on nine mostly stiff crystals without moments, the gap's dE/d ln V was on average 1.0 eV from the measured one and its dE/dP 7 meV per GPa, though a soft crystal's error per GPa can be many times that, and those tests say nothing of a magnet's slopes."}, "notes": ["The remaining notes are on the crystal's structure and ground state.", "r²SCAN+rVV10 can choose the wrong magnetic order, or give one to a crystal that really has none."], "caution": "Some of these results are doubtful; see the notes after them.", "structure": {"cell": {"a": 17.522, "b": 8.143, "c": 10.157, "beta": 106.41}, "sites": [["Ba", "4i", 0.0078, 0, 0.3222], ["Ba", "4i", 0.4986, 0, 0.3118], ["Ba", "8j", 0.1481, 0.2536, 0.071], ["Ba", "8j", 0.1667, 0.26, 0.5877], ["P", "2a", 0, 0, 0], ["P", "4i", 0.3043, 0, 0.1493], ["P", "4i", 0.3144, 0, 0.66], ["N", "4h", 0, 0.2476, 0.5]], "relaxed_in": "r²SCAN+rVV10", "starting_structure": "a calculated one from the Alexandria database"}, "values": {"gap_slope_with_pressure_meV_per_GPa": -11.6, "gap_slope_with_log_volume_eV": 0.36, "least_direct_gap_slope_with_log_volume_eV": 0.9, "log_moment_slope_with_log_volume": 0.09, "hydrostatic_bulk_modulus_GPa": 31.2}, "ground_state": {"method": "r²SCAN+rVV10", "program": "dft", "energy_above_hull_meV_per_atom": 54, "band_gap_eV": 0.12, "magnetic_order": "ferromagnetic", "kind_of_order_is_decided_in_this_method": false}, "notes_on_the_results": {"notes": ["With 1% less and more volume (steps of 0.01 in ln V), and the shape and atoms relaxed, in the same magnetic order, the pressure changes by +0.32 and −0.31 GPa, which is a bulk modulus of 31.2 GPa. Each 1% of volume changes a by 0.34%, b by 0.36% and c by 0.31%, and the angles too.", "The r²SCAN+rVV10 gap changes by −4 meV when squeezed and by +4 meV when stretched, so dE/d ln V is 0.36 eV and dE/dP is −11.6 meV per GPa.", "The least direct gap changes by −9 meV when squeezed and by +9 meV when stretched, so its dE/d ln V is 0.90 eV and its dE/dP is −28.9 meV per GPa.", "The integral of the spin density's size, which is 0.14 μB per atom, changes by −0.11% when squeezed and by +0.07% when stretched, so d ln m/d ln V is 0.09. The net moment doesn't change.", "A slope of under 1 eV in the volume is within the method's error, so even its sign is unsure.", "The remaining notes are on the crystal's structure and ground state.", "In r²SCAN+rVV10, a gap as narrow as this crystal's is often half the real one, or less."]}, "run_times": {"this_property": ["r²SCAN+rVV10 relaxation in a fixed cell, 7 runs (19 atoms, 72 k-points, spin-polarised): from 24 s (1 step) to 4.4 min (4 steps) on 16 vCPUs, summing to 19 min.", "r²SCAN+rVV10 single point with band energies, 3 runs (19 atoms, 72 k-points, bands at 82 k-points, spin-polarised): 2.5 to 2.9 min each on 16 vCPUs (Intel Xeon), summing to 8.2 min.", "Together these used 7.2 vCPU-hours."]}}